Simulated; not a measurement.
{"formula": "MnCr2GeTe6", "space_group": "R3", "property": "Bader charges", "method": {"name": "r²SCAN+rVV10, with Bader's analysis of the density", "program": "our DFT code", "known_error": "In our tests on over 100 crystals, our DFT code's and VASP's mean charges of an element differed by 0.01 e in the median, and by about 0.3 e at most, in perchlorates, where our DFT code's match a calculation with all the electrons."}, "notes": ["A Bader charge is not an oxidation state: in a salt it's usually smaller, and in an alloy it also counts how the atoms share the space.", "Our own script averages the atoms' charges, and gives any maximum of the density on a bond between two like atoms of a non-metal or metalloid to those atoms.", "Electrons between the atoms, as in an electride, count as an atom's unless the density has a maximum there.", "The values leave out spin–orbit coupling.", "The remaining notes are on the crystal's structure and ground state.", "r²SCAN+rVV10 can give a metal moments that are too large, or that the real one lacks, and can choose the wrong order."], "values": {"mean_charges_e": {"Mn": 0.91, "Cr": 0.99, "Ge": 0.45, "Te": -0.56}, "mean_basin_volumes_Å3": {"Mn": 12.8, "Cr": 12.7, "Ge": 18.4, "Te": 34.3}}, "structure": {"cell": {"a": 6.987, "c": 18.634}, "sites": [["Mn", "3a", 0, 0, 0], ["Cr", "3a", 0, 0, 0.193], ["Cr", "3a", 0, 0, 0.6894], ["Ge", "3a", 0, 0, 0.4951], ["Te", "9b", 0.0199, 0.6707, 0.2645], ["Te", "9b", 0.0374, 0.3549, 0.7619]], "relaxed_in": "r²SCAN+rVV10", "starting_structure": "a calculated one from the Alexandria database"}, "ground_state": {"method": "r²SCAN+rVV10", "program": "our DFT code", "energy_above_hull_meV_per_atom": 92, "magnetic_order": "ferromagnetic"}, "run_times": {"this_property": ["Our DFT code, r²SCAN+rVV10 single point with Bader charges (10 atoms, 7×7×7 k-mesh, spin-polarised): 66 s on 16 vCPUs (AMD EPYC)."]}}